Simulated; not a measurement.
{"formula": "MgB2S4O16", "space_group": "C2/c", "property": "orbital make-up of the electronic states", "method": {"name": "r²SCAN, with Löwdin's projections of the states", "program": "our DFT code", "known_error": "In our tests on 61 crystals, our DFT code and VASP agreed within 0.05 eV on a centre and 1 point on a share nine times in ten, but another choice of orbitals often changes a share by 10 to 60% of itself, and typically moves a centre by 0.1 eV, or by 0.3 for an early metal's d and 0.7 for a metal's p."}, "notes": ["Our DFT code projects the states on free atoms' orbitals, made orthogonal by Löwdin's method, and our own script averages over energy, so counts and shares are approximate.", "A shell's centre is the mean energy of the middle 80% of its filled states, over all its element's atoms, and its marks are the means around their 10% and 90% points. Its count includes its share of the bonds, so a formally empty shell has one too.", "Energies are from the valence-band top, and states are counted down to −12 eV. A shell may have gaps between its marks, so its centre is a mean and needn't be a level. Weight in a distant band can pull a mark far out, and the centre too.", "The shares of the highest filled and the lowest empty state are means over any states that are degenerate with them. Those within 0.3 eV can differ, since a flatter band nearby can outweigh that state.", "The remaining notes are on the crystal's structure and ground state.", "The gap in r²SCAN is typically 20 to 30% too narrow, by our tests."], "caution": "Some of these results are doubtful; see the notes after them.", "structure": {"cell": {"a": 17.484, "b": 5.355, "c": 14.377, "beta": 126.06}, "sites": [["Mg", "4e", 0, 0.0916, 0.25], ["B", "8f", 0.2321, 0.2264, 0.1254], ["S", "8f", 0.1312, 0.0764, 0.6657], ["S", "8f", 0.1347, 0.4165, 0.906], ["O", "8f", 0.0778, 0.291, 0.6038], ["O", "8f", 0.0793, 0.3606, 0.3728], ["O", "8f", 0.0839, 0.1844, 0.8684], ["O", "8f", 0.0919, 0.0897, 0.2071], ["O", "8f", 0.1503, 0.0761, 0.0912], ["O", "8f", 0.1955, 0.4442, 0.8626], ["O", "8f", 0.2048, 0.4193, 0.0368], ["O", "8f", 0.2334, 0.1432, 0.7682]], "relaxed_in": "r²SCAN", "starting_structure": "a calculated one from the Open Quantum Materials Database"}, "values": {"filled_shells": {"B 2p": {"electrons_per_atom": 1.1, "centre_eV": -7.85, "lower_mark_eV": -10.6, "upper_mark_eV": -3.4}, "S 3p": {"electrons_per_atom": 1.3, "centre_eV": -6.59, "lower_mark_eV": -9.8, "upper_mark_eV": -2.9}, "O 2p": {"electrons_per_atom": 4.8, "centre_eV": -3.17, "lower_mark_eV": -8.1, "upper_mark_eV": -0.5}}, "shares_within_0.3_eV_of_the_valence_band_top_percent": {"O 2p": 98, "the rest": 1}, "shares_within_0.3_eV_of_the_conduction_band_bottom_percent": {"O 2p": 11, "B 2p": 1, "S 3p": 1, "the rest": 87}, "shares_of_the_highest_filled_state_percent": {"O 2p": 98, "the rest": 1}, "shares_of_the_lowest_empty_state_percent": {"O 2p": 10, "the rest": 89}}, "ground_state": {"method": "r²SCAN", "program": "our DFT code", "energy_above_hull_meV_per_atom": 0, "magnetic_order": "none"}, "notes_on_the_results": {"notes": ["What a shell has below the lowest energy that is counted, as in the 2s bands of N, O and F, is left out, so its count can be short. That limit may run through a band here, so the marks and centres of B 2p may depend on it.", "The rest of the states lies in shells that aren't named, such as most elements' outer s, or in no orbital, as between the atoms. At the conduction-band bottom it is so large that the named shells are a poor description. Most metals' empty p shells aren't projected on, so their neighbours' counts and shares take in part of that weight."]}, "run_times": {"this_property": ["Our DFT code, r²SCAN single point with density of states (46 atoms, 5×5×5 k-mesh, 11×11×11 k-mesh for the density of states): 5.4 min on 16 vCPUs (AMD EPYC)."]}}